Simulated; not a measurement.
{"formula": "Ti3FeRu2", "space_group": "P4/mmm", "property": "magnetic ground state among collinear orders", "method": {"name": "r²SCAN", "program": "dft", "known_error": "On metals of V to Ni other than oxides and halides in our tests, it told rightly whether a magnet has a net moment or is an antiferromagnet in 82 of 96, made strong magnets' net moments 14% too large on average, and gave moments to 13 of 22 that have no magnetic order. Its competing phases and elements may have used any of our builds. Put on one zero, their energies agreed within 0.13 meV per atom in nine of ten, but about one magnetic run in fifty ended in another state."}, "notes": ["The moments are spins alone, and a site's is that within a sphere whose radius is about 0.4 of its atom's shortest bond.", "A label such as Ti2 counts that element's sites, in the structure's order.", "r²SCAN puts the magnetic metals Cr, Fe and Co too low in energy beside many of their compounds, so one that has been made can seem unstable, most of all where that element is among its competing phases.", "Plain r²SCAN's moments in the antiferromagnetic metals that we tested were about right where the measured ones are large, but 1 to 2 μB too high where those are about 2 μB or less. Plain r²SCAN also gives moments, small or large, to many metals that have no magnetic order."], "caution": "Some of these results are doubtful; see the notes after them.", "structure": {"cell": {"a": 3.044, "c": 9.067}, "sites": [["Ti", "1a", 0, 0, 0], ["Ti", "2g", 0, 0, 0.3399], ["Fe", "1d", 0.5, 0.5, 0.5], ["Ru", "2h", 0.5, 0.5, 0.1692]], "relaxed_in": "r²SCAN", "starting_structure": "a calculated one from the Alexandria database"}, "values": {"magnetic_order": "antiferromagnetic", "kind_of_order_is_decided_in_this_method": true, "net_moment_μB_per_formula_unit": 0.0, "site_moments_μB": {"Ti2": [0.36, -0.36], "Fe": [1.38, -1.38]}, "list_of_orders": [{"order": "the ground state's order (spins opposed in none of the Fe–Fe pairs at 3.04 Å and all at 9.06 Å)", "energy_meV_per_magnetic_atom": -7.9}, {"order": "parallel spins on Fe", "energy_meV_per_magnetic_atom": 0}, {"order": "spins opposed in half of the Fe–Fe pairs at 3.04 Å and all at 9.06 Å (0.8 μB on Fe)", "energy_meV_per_magnetic_atom": 24}, {"order": "spins opposed in 1/4 of the Fe–Fe pairs at 3.04 Å and all at 9.06 Å (0.8 μB on Fe)", "energy_meV_per_magnetic_atom": 30}]}, "ground_state": {"method": "r²SCAN", "program": "dft", "energy_above_hull_meV_per_atom": 6}, "notes_on_the_results": {"notes": ["By their coarse meshes of k-points, the list's energies can be several meV off.", "Spins are parallel out to 8.61 Å, and opposed in all of the Fe–Fe pairs at 9.07 Å and in none at 9.13 Å. The spins form alternating (001) layers, 9.1 Å apart.", "This is the lowest state found from 14 collinear starts. The list's distances and energies, per Fe, are from rougher runs with fewer k-points, on the structure relaxed from parallel spins. With the two compared states relaxed and with the full k-points, this state lies 9.6 meV per Fe below the state whose large Fe spins are parallel. The list leaves out further states, from +38 up."]}}